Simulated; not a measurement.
{"formula": "KHC4O4Cl2", "space_group": "P1", "property": "electric field gradients and quadrupole couplings", "method": {"name": "r²SCAN", "program": "dft", "known_error": "In our tests on 74 crystals, 83 quadrupole couplings of various elements lay typically 10% from the measured ones, and within 25% four times in five, though small ones can be far off."}, "notes": ["The gradients are for atoms at rest. Vzz is the tensor's principal value of largest size. A coupling is the size of eQVzz/h, for the isotope's tabulated quadrupole moment Q (Stone, IAEA, INDC(NDS)-0833, 2021). A site's number counts its element's sites in the structure's order.", "Our tests had no ²H. Where water or a CH₃, NH₃ or NH₄ group turns, a measured coupling is an average, and can be far smaller.", "The remaining notes are on the crystal's structure and ground state.", "The gap in r²SCAN is typically 20 to 30% too narrow, by our tests."], "caution": "Some of these results are doubtful; see the notes after them.", "structure": {"cell": {"a": 5.086, "b": 7.863, "c": 8.936, "alpha": 81.29, "beta": 84.57, "gamma": 89.57}, "sites": [["K", "1a", 0, 0, 0], ["K", "1a", 0.3991, 0.3066, 0.7583], ["H", "1a", 0.2245, 0.6564, 0.8742], ["H", "1a", 0.6985, 0.1508, 0.3627], ["C", "1a", 0.5009, 0.387, 0.1943], ["C", "1a", 0.5196, 0.7957, 0.7498], ["C", "1a", 0.5527, 0.2074, 0.1601], ["C", "1a", 0.6453, 0.5259, 0.1319], ["C", "1a", 0.756, 0.7854, 0.6394], ["C", "1a", 0.8463, 0.1087, 0.6036], ["C", "1a", 0.8855, 0.5167, 0.0202], ["C", "1a", 0.8986, 0.9252, 0.5756], ["O", "1a", 0.4034, 0.6479, 0.7989], ["O", "1a", 0.4471, 0.9336, 0.7876], ["O", "1a", 0.4712, 0.1573, 0.05], ["O", "1a", 0.6738, 0.1043, 0.2592], ["O", "1a", 0.7247, 0.2031, 0.5053], ["O", "1a", 0.9336, 0.1563, 0.7153], ["O", "1a", 0.9537, 0.3736, 0.9892], ["O", "1a", 0.9973, 0.6607, 0.9678], ["Cl", "1a", 0.1684, 0.9119, 0.4482], ["Cl", "1a", 0.2301, 0.3946, 0.3223], ["Cl", "1a", 0.5629, 0.7249, 0.1795], ["Cl", "1a", 0.8376, 0.5851, 0.5934]], "relaxed_in": "r²SCAN", "starting_structure": "a measured one from the Crystallography Open Database"}, "values": {"sites": {"K1": {"Vzz_1e21_V_per_m2": -0.91, "asymmetry": 0.77, "isotope": "39K", "quadrupole_coupling_size_MHz": 1.32, "highest_NQR_line_MHz": 0.725}, "K2": {"Vzz_1e21_V_per_m2": 0.82, "asymmetry": 0.45, "isotope": "39K", "quadrupole_coupling_size_MHz": 1.19, "highest_NQR_line_MHz": 0.614}, "H1": {"Vzz_1e21_V_per_m2": 0.91, "asymmetry": 0.32, "isotope": "2H", "quadrupole_coupling_size_MHz": 0.063, "highest_NQR_line_MHz": 0.052}, "H2": {"Vzz_1e21_V_per_m2": 1.23, "asymmetry": 0.32, "isotope": "2H", "quadrupole_coupling_size_MHz": 0.085, "highest_NQR_line_MHz": 0.07}, "C1": {"Vzz_1e21_V_per_m2": 2.58, "asymmetry": 0.98}, "C2": {"Vzz_1e21_V_per_m2": 3.17, "asymmetry": 0.58}, "C3": {"Vzz_1e21_V_per_m2": 3.6, "asymmetry": 0.55}, "C4": {"Vzz_1e21_V_per_m2": 2.89, "asymmetry": 0.86}, "C5": {"Vzz_1e21_V_per_m2": 3.02, "asymmetry": 0.5}, "C6": {"Vzz_1e21_V_per_m2": 3.39, "asymmetry": 0.2}, "C7": {"Vzz_1e21_V_per_m2": 3.14, "asymmetry": 0.22}, "C8": {"Vzz_1e21_V_per_m2": -3.14, "asymmetry": 0.54}, "O1": {"Vzz_1e21_V_per_m2": 12.0, "asymmetry": 0.19, "isotope": "17O", "quadrupole_coupling_size_MHz": 7.44, "highest_NQR_line_MHz": 2.21}, "O2": {"Vzz_1e21_V_per_m2": -13.6, "asymmetry": 0.32, "isotope": "17O", "quadrupole_coupling_size_MHz": 8.44, "highest_NQR_line_MHz": 2.48}, "O3": {"Vzz_1e21_V_per_m2": -14.3, "asymmetry": 0.22, "isotope": "17O", "quadrupole_coupling_size_MHz": 8.83, "highest_NQR_line_MHz": 2.63}, "O4": {"Vzz_1e21_V_per_m2": 12.0, "asymmetry": 0.3, "isotope": "17O", "quadrupole_coupling_size_MHz": 7.43, "highest_NQR_line_MHz": 2.19}, "O5": {"Vzz_1e21_V_per_m2": -10.7, "asymmetry": 0.9, "isotope": "17O", "quadrupole_coupling_size_MHz": 6.62, "highest_NQR_line_MHz": 1.78}, "O6": {"Vzz_1e21_V_per_m2": -13.3, "asymmetry": 0.39, "isotope": "17O", "quadrupole_coupling_size_MHz": 8.23, "highest_NQR_line_MHz": 2.4}, "O7": {"Vzz_1e21_V_per_m2": -12.8, "asymmetry": 0.45, "isotope": "17O", "quadrupole_coupling_size_MHz": 7.94, "highest_NQR_line_MHz": 2.3}, "O8": {"Vzz_1e21_V_per_m2": 10.7, "asymmetry": 0.96, "isotope": "17O", "quadrupole_coupling_size_MHz": 6.65, "highest_NQR_line_MHz": 1.77}, "Cl1": {"Vzz_1e21_V_per_m2": 36.3, "asymmetry": 0.25, "Vzz_axis": "towards a neighbouring C", "isotope": "35Cl", "quadrupole_coupling_size_MHz": 71.6, "highest_NQR_line_MHz": 36.2}, "Cl2": {"Vzz_1e21_V_per_m2": 37.0, "asymmetry": 0.2, "Vzz_axis": "towards a neighbouring C", "isotope": "35Cl", "quadrupole_coupling_size_MHz": 73.1, "highest_NQR_line_MHz": 36.8}, "Cl3": {"Vzz_1e21_V_per_m2": 35.9, "asymmetry": 0.18, "Vzz_axis": "towards a neighbouring C", "isotope": "35Cl", "quadrupole_coupling_size_MHz": 70.9, "highest_NQR_line_MHz": 35.6}, "Cl4": {"Vzz_1e21_V_per_m2": 36.7, "asymmetry": 0.16, "Vzz_axis": "towards a neighbouring C", "isotope": "35Cl", "quadrupole_coupling_size_MHz": 72.4, "highest_NQR_line_MHz": 36.4}}}, "ground_state": {"method": "r²SCAN", "program": "dft", "energy_above_hull_meV_per_atom": 246, "magnetic_order": "none"}, "notes_on_the_results": {"notes": ["By Löwdin's projections, Cl1's p orbital along the axis of Vzz holds 1.24 electrons, and the two across it 1.91 each on average; Cl2's p orbital along the axis of Vzz holds 1.23 electrons, and the two across it 1.91 each on average; Cl4's p orbital along the axis of Vzz holds 1.25 electrons, and the two across it 1.93 each on average. These counts move charge from anions to cations, so they compare only between sites with like neighbours, and to about 0.03 electron. In our tests such counts followed large changes of a gradient, but not always those of about 10%.", "Where the asymmetry is near 1, Vzz's sign and axis say little."]}, "run_times": {"this_property": ["r²SCAN single point with electric field gradients (24 atoms, 120 k-points): 13 s on 16 vCPUs (AMD EPYC).", "r²SCAN single point (24 atoms, 120 k-points): 29 s on 16 vCPUs (AMD EPYC).", "Together these used 11 vCPU-minutes."]}}